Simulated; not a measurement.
{"formula": "LaYAuZn", "space_group": "P4mm", "property": "magnetic ground state among collinear orders", "method": {"name": "r²SCAN", "program": "dft", "known_error": "On metals with no moment on V to Ni or in an f shell in our tests, it told rightly whether a magnet has a net moment or is an antiferromagnet in 4 of 7, gave moments to 7 of 18 that have no magnetic order, and made weak magnets' moments several times too large. Its competing phases and elements may have used any of our builds. Put on one zero, their energies agreed within 0.13 meV per atom in nine of ten, but about one magnetic run in fifty ended in another state."}, "notes": ["The moments are spins alone, and a site's is that within a sphere whose radius is about 0.4 of its atom's shortest bond.", "The values with spin–orbit coupling rest on a further run, with no atom moved and the spins started along c. All the others leave it out."], "caution": "Some of these results are doubtful; see the notes after them.", "values": {"magnetic_order": "ferromagnetic", "kind_of_order_is_decided_in_this_method": false, "net_moment_μB_per_formula_unit": 0.19, "magnetisation_T": 0.023, "site_moments_μB": {"La": 0.1}, "spin_polarisation_at_fermi_level_percent": -7, "with_spin_orbit": {"net_spin_moment_μB_per_formula_unit": 0.2}, "without_it_on_the_same_k_points": {"net_spin_moment_μB_per_formula_unit": 0.2}, "list_of_orders": [{"order": "parallel spins", "energy_meV_per_magnetic_atom": 0}, {"order": "no moments", "energy_meV_per_magnetic_atom": 7.8}]}, "structure": {"cell": {"a": 3.657, "c": 7.373}, "sites": [["La", "1a", 0, 0, 0], ["Y", "1a", 0, 0, 0.4993], ["Au", "1b", 0.5, 0.5, 0.7152], ["Zn", "1b", 0.5, 0.5, 0.274]], "relaxed_in": "r²SCAN", "starting_structure": "a calculated one from the Alexandria database"}, "ground_state": {"method": "r²SCAN", "program": "dft", "energy_above_hull_meV_per_atom": 29}, "notes_on_the_results": {"notes": ["By their coarse meshes of k-points, the list's energies can be several meV off.", "The polarisation is averaged over about 0.1 eV, and is negative since it favours the minority spin.", "The magnetic order is undecided, since a rougher run with opposed spins, which are slight within the atomic spheres, ended near or below parallel spins and wasn't followed up. The values are for the lowest of the other states. DFT often gives a metal weak moments that the real one lacks, so this one's may not be real.", "No state is clearly lower than this one, of those found from six collinear starts. The list's distances and energies, per La, are from rougher runs with fewer k-points, on the structure relaxed from parallel spins. With the two compared states relaxed and with the full k-points, the best other state lies 7.0 meV per La higher. One rougher run, whose opposed spins are slight within the atomic spheres, ended 0.6 meV per La above parallel spins, and isn't counted among the other states. So parallel spins may lead by less or not at all."]}}